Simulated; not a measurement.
{"reaction": "Ti(NMe2)3(OMe) → Ti(NMe2)2(OMe) + NMe2", "what": "Loss of NMe2 from tris(dimethylamido)(methoxo)titanium as a radical, in the gas", "ligands": {"NMe2": "dimethylamido", "OMe": "methoxo"}, "about": "Each species is calculated as one uncharged molecule in vacuum, in its lowest form found, whatever its form in a real solid, liquid or vapour. Molecules are chosen to fill series, and some have never been made.", "series": ["Loss of NMe2 from M(NMe2)3(OMe) as a radical, in the gas", "Loss of NMe2 from Ti(NMe2)3Z as a radical, in the gas", "Loss of NMe2 from Ti(NMe2)ₙ(OMe)₄₋ₙ as a radical, in the gas"], "method": {"program": "The DFT code, in Gaussian basis sets, with all electrons and scalar relativity (X2C).", "structures": "Shapes, conformers and spins were searched with the learned potential OrbMol-v2. The lowest few of each spin were then relaxed in PBE0-D3(BJ), which also gave the harmonic vibrations. That used x2c-TZVPPall on C and H, and the energies' basis on other atoms.", "energies": "Single points on those structures, each with a search for lower electronic states, in x2c-TZVPPall (quadruple zeta from K on) with added diffuse functions, and with no counterpoise correction. Open shells are unrestricted, and so is a singlet where that lowers it. Each species has the spin that is lowest in ωB97M-V, which is the main method. ωB97M(2) is a double hybrid. Its second-order term can fail badly for a partly filled d shell, above all in the first row.", "CCSD(T)": "On restricted Hartree–Fock orbitals, in x2c-TZVPPall, plus MP2's change on going to x2c-QZVPPall with added diffuse functions. Hf to Hg instead have cc-pwCVTZ-PP and cc-pwCVQZ-PP, with core potentials. The valence is correlated, with any shells just under it, and the rest is frozen. It isn't extrapolated to a complete basis.", "thermal_terms": "An ideal gas at 1 bar, of rigid rotors with PBE0-D3(BJ)'s unscaled harmonic vibrations. The entropy of modes under about 100 cm⁻¹ is damped by Grimme's formula. Only one conformer counts, so entropies and free energies of floppy molecules are rough. All the methods share these terms, and the spin–orbit shift.", "charges_and_bond_orders": "Intrinsic charges and spin populations come from the DFT code's own form of intrinsic atomic orbitals, and bond orders are Wiberg–Mayer indices in similar orbitals.", "spin_orbit_coupling": "Only degenerate radicals' first-order lowering is counted, from their PBE0 orbitals, or for a free atom from the DFT code's built-in PBE atom."}, "check_against_measurements": "This reaction counts as unchecked, as the check had too few cases like it. On 30 measured transition metals' bond enthalpies (nearly all to F, Cl or methyl, and none of them to Zr or Hf), ωB97M-V is off by a mean of 18 kJ/mol (4.8%), and passes the marks that were set beforehand.", "check_of_the_search": "Of 139 random reactions that were searched again, with 2.5 times the effort and other random starts, 0 of 263 species and 2 of 32 saddles came out over 4 kJ/mol lower. The largest fall in a barrier was 41 kJ/mol (13%). The reaction enthalpies moved by a mean of 0.1 kJ/mol (0.04%). That leaves out 1 whose repeat hadn't ended.", "doubts": ["Some of these results are doubtful; see the notes after them."], "products_less_reactants": {"enthalpy_at_298_K_kJ_per_mol": {"ωB97M-V": 305.6, "PBE0-D3(BJ)": 305.9, "r²SCAN-D4": 316.5, "ωB97M(2)": 331.0, "CCSD(T)": 338.6}, "agreement": "The 5 values agree on its sign. They span 33 kJ/mol, or 11% of ωB97M-V's.", "its_parts_kJ_per_mol": {"ωB97M-V electronic energy": 316.2, "spin–orbit shift": 0.0, "PBE0-D3(BJ) zero-point energy": -12.1, "heating to 298 K": 1.5}, "PBE0-D3(BJ)_entropy_at_298_K_J_per_mol_K": 193, "ωB97M-V_Gibbs_energy_at_1_bar_kJ_per_mol": {"298 K": 248, "500 K": 208, "700 K": 168}, "D3(BJ)_dispersion's_part_of_PBE0's_value_kJ_per_mol": 22.3}, "the_broken_bond_in_PBE0-D3(BJ)": {"ligand": "NMe2", "distances_Å": {"Ti–N": 1.897}, "bond_order": 0.97, "relaxed_force_constant_N_per_m": 307, "ligand's_intrinsic_charge_e": -0.32, "ligand's_Bader_charge_e": -0.52, "electronic_energy_to_part_the_unrelaxed_fragments_kJ_per_mol": 351, "their_relaxation_afterwards_kJ_per_mol": {"the rest": -33, "the ligand": -1}}, "ceilings_on_the_rate": {"method": "A rough ceiling, as no path was searched: the equilibrium constant, times the rate at which the two products would rejoin if every collision of hard spheres 5 Å across did so, and at most kT/h. A barrier to rejoining, a change of spin or the need to line up makes the real rate lower, perhaps by powers of ten. It's the forward rate alone, in the high-pressure limit, so a small molecule at a reactor's pressure can be far slower, and a surface far faster. The rates aren't checked against measurements, and an error of 10 kJ/mol changes one 8-fold at 300 °C. The methods share their entropies, whose error can be tenfold too, and isn't in the spread.", "200 °C": {"log10_of_the_rate_per_s": {"ωB97M-V": -13.7, "PBE0-D3(BJ)": -13.8, "r²SCAN-D4": -14.9, "ωB97M(2)": -16.5, "CCSD(T)": -17.4}, "spread_across_methods_in_powers_of_ten": 3.6, "in_ωB97M-V": {"set_by": "the products' parting", "ΔH_kJ_per_mol": 304, "log10_of_the_prefactor_of_exp(−ΔH/RT)_per_s": 19.8}}, "300 °C": {"log10_of_the_rate_per_s": {"ωB97M-V": -7.8, "PBE0-D3(BJ)": -7.9, "r²SCAN-D4": -8.8, "ωB97M(2)": -10.2, "CCSD(T)": -10.8}, "spread_across_methods_in_powers_of_ten": 3.0, "in_ωB97M-V": {"set_by": "the products' parting", "ΔH_kJ_per_mol": 303, "log10_of_the_prefactor_of_exp(−ΔH/RT)_per_s": 19.8}}, "400 °C": {"log10_of_the_rate_per_s": {"ωB97M-V": -3.7, "PBE0-D3(BJ)": -3.7, "r²SCAN-D4": -4.6, "ωB97M(2)": -5.7, "CCSD(T)": -6.3}, "spread_across_methods_in_powers_of_ten": 2.6, "in_ωB97M-V": {"set_by": "the products' parting", "ΔH_kJ_per_mol": 302, "log10_of_the_prefactor_of_exp(−ΔH/RT)_per_s": 19.7}}}, "species": [{"species": "Ti(NMe2)3(OMe)", "name": "tris(dimethylamido)(methoxo)titanium", "formula": "C7H21N3OTi", "spin": "singlet", "starts_relaxed": {"by the learned potential": 32, "by DFT, until clearly higher": 2}, "in_PBE0-D3(BJ)": {"bonds_to_the_centre": [{"ligand": "NMe2", "count": 3, "distances_Å": {"Ti–N": 1.893}, "bond_order": 0.97, "relaxed_force_constant_N_per_m": 309, "ligand's_intrinsic_charge_e": -0.32}, {"ligand": "OMe", "count": 1, "distances_Å": {"Ti–O": 1.806}, "bond_order": 0.9, "relaxed_force_constant_N_per_m": 313, "ligand's_intrinsic_charge_e": -0.42}], "angles_degrees": {"N–Ti–N": [106, 107, 108], "N–Ti–O": [111, 112]}, "centre's_charge_e": {"intrinsic": 1.36, "Bader": 2.16}, "dipole_moment_D": 0.46, "highest_filled_level_eV": -5.87, "orbital_gap_eV": 5.51, "zero_point_energy_kJ_per_mol": 750.6, "entropy_at_298_K_J_per_mol_K": 602, "strongest_harmonic_infrared_bands_[cm⁻¹,km/mol]": [[602, 206], [994, 427], [1223, 509], [2968, 712], [2996, 202]], "atoms_Å": "Ti 0.000 0.000 0.000; C 2.027 0.927 1.758; N 0.627 1.057 1.440; C -0.063 1.963 2.315; H 2.518 0.223 1.078; H 2.554 1.888 1.667; H 2.183 0.562 2.783; H 0.006 1.646 3.366; H -1.117 2.020 2.044; H 0.359 2.977 2.257; C -2.691 -0.505 0.859; N -1.875 0.258 -0.052; C -2.652 1.073 -0.945; H -2.071 -1.124 1.513; H -3.383 -1.173 0.327; H -3.296 0.150 1.502; H -3.256 1.808 -0.395; H -1.999 1.615 -1.629; H -3.348 0.468 -1.544; C 1.312 2.028 -1.789; N 0.734 0.727 -1.591; C 0.791 -0.094 -2.775; H 0.776 2.593 -2.566; H 2.363 1.961 -2.110; H 1.274 2.607 -0.866; H 0.370 -1.084 -2.582; H 0.225 0.354 -3.604; H 1.825 -0.234 -3.123; C 0.895 -2.878 0.835; O 0.433 -1.743 0.193; H 1.613 -3.413 0.204; H 0.068 -3.562 1.058; H 1.393 -2.630 1.780"}}, {"species": "Ti(NMe2)2(OMe)", "name": "bis(dimethylamido)(methoxo)titanium", "formula": "C5H15N2OTi", "spin": "doublet", "⟨S²⟩_in_ωB97M-V": 0.753, "starts_relaxed": {"by the learned potential": 32, "by DFT, until clearly higher": 1}, "in_PBE0-D3(BJ)": {"bonds_to_the_centre": [{"ligand": "NMe2", "count": 2, "distances_Å": {"Ti–N": 1.913}, "bond_order": 0.93, "relaxed_force_constant_N_per_m": 295, "ligand's_intrinsic_charge_e": -0.38}, {"ligand": "OMe", "count": 1, "distances_Å": {"Ti–O": 1.797}, "bond_order": 0.95, "relaxed_force_constant_N_per_m": 339, "ligand's_intrinsic_charge_e": -0.42}], "angles_degrees": {"N–Ti–N": [124], "N–Ti–O": [116, 120]}, "centre's_charge_e": {"intrinsic": 1.16, "Bader": 1.78}, "centre's_intrinsic_spin_population": 1.1, "dipole_moment_D": 0.34, "highest_filled_level_eV": -4.79, "orbital_gap_eV": 4.09, "zero_point_energy_kJ_per_mol": 535.7, "entropy_at_298_K_J_per_mol_K": 516, "strongest_harmonic_infrared_bands_[cm⁻¹,km/mol]": [[608, 227], [993, 249], [1229, 564], [2971, 502], [3007, 181]], "atoms_Å": "Ti 0.000 0.000 0.000; C -2.826 0.560 -0.265; N -1.855 -0.468 0.022; C -2.479 -1.742 0.256; H -2.337 1.521 -0.452; H -3.426 0.316 -1.154; H -3.524 0.704 0.573; H -3.088 -2.055 -0.604; H -3.143 -1.717 1.133; H -1.735 -2.523 0.425; C 1.174 -2.389 1.325; N 1.388 -1.148 0.626; C 2.790 -0.855 0.460; H 0.110 -2.577 1.483; H 1.587 -3.246 0.773; H 1.650 -2.378 2.316; H 3.304 -0.784 1.430; H 3.299 -1.635 -0.123; H 2.926 0.095 -0.061; C 0.547 2.864 -1.200; O 0.518 1.588 -0.663; H -0.465 3.254 -1.361; H 1.073 3.552 -0.530; H 1.067 2.864 -2.164"}}, {"species": "NMe2", "name": "dimethylaminyl radical", "formula": "C2H6N", "smiles": "C[N]C", "spin": "doublet", "⟨S²⟩_in_ωB97M-V": 0.754}], "notes_on_the_results": {"doubts": ["ωB97M-V's reaction energy is 33 kJ/mol below CCSD(T)'s 349 (both electronic), so the main value is unsure."]}, "run_times": ["search over shapes, conformers and spins, with the learned potential OrbMol-v2, 3 runs (9 to 33 atoms): 11 to 342 s each on 4 vCPUs (AMD EPYC).", "PBE0-D3(BJ) relaxations and vibrations, in the DFT code (33 atoms): 653 s on 16 vCPUs (AMD EPYC).", "single points in four functionals, with PBE0's charges and bond orders, in the DFT code (33 atoms): 204 s on 16 vCPUs (AMD EPYC).", "PBE0-D3(BJ) relaxations and vibrations, in the DFT code (24 atoms): 579 s on 8 vCPUs (AMD EPYC).", "single points in four functionals, with PBE0's charges and bond orders, in the DFT code (24 atoms): 419 s on 8 vCPUs (AMD EPYC).", "PBE0-D3(BJ) relaxations and vibrations, in the DFT code (9 atoms): 16 s on 4 vCPUs (AMD EPYC).", "single points in four functionals, with PBE0's charges and bond orders, in the DFT code (9 atoms): 31 s on 4 vCPUs (AMD EPYC).", "CCSD(T) in a triple-zeta basis, and MP2 in a quadruple-zeta one, in the DFT code, 2 runs (24 to 33 atoms): 58 to 73 s each on one H200.", "CCSD(T) in a triple-zeta basis, and MP2 in a quadruple-zeta one, in the DFT code (9 atoms): 28 s on 8 vCPUs (AMD EPYC).", "PBE0-D3(BJ) single points of the two unrelaxed fragments, in the DFT code (24 atoms): 25 s on 8 vCPUs (AMD EPYC)."]}